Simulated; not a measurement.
{"formula": "Sn3GeO8", "space_group": "Immm", "property": "electric field gradients and quadrupole couplings", "method": {"name": "r²SCAN", "program": "dft", "known_error": "In our tests on 74 crystals, 83 quadrupole couplings of various elements lay typically 10% from the measured ones, and within 25% four times in five, though small ones can be far off."}, "notes": ["The gradients are for atoms at rest. Vzz is the tensor's principal value of largest size. A coupling is the size of eQVzz/h, for the isotope's tabulated quadrupole moment Q (Stone, IAEA, INDC(NDS)-0833, 2021). A site's number counts its element's sites in the structure's order.", "Spin–orbit coupling is left out, which can move the gradients at and beside Sn. In our tests it moved some heavy elements' by next to nothing, and Bi's in Bi₂Se₃ by over half.", "The remaining notes are on the crystal's structure and ground state.", "The gap of an oxide of Zn, Cd, In or tetravalent Sn in r²SCAN is often half the real one."], "caution": "Some of these results are doubtful; see the notes after them.", "values": {"sites": {"Sn1": {"Vzz_1e21_V_per_m2": 11.4, "asymmetry": 0.23}, "Sn2": {"Vzz_1e21_V_per_m2": -4.87, "asymmetry": 0.04}, "Ge": {"Vzz_1e21_V_per_m2": 4.21, "asymmetry": 0.89, "isotope": "73Ge", "quadrupole_coupling_size_MHz": 19.9, "highest_NQR_line_MHz": 3.1}, "O1": {"Vzz_1e21_V_per_m2": -10.4, "asymmetry": 0.24, "Vzz_axis": "along c", "isotope": "17O", "quadrupole_coupling_size_MHz": 6.45, "highest_NQR_line_MHz": 1.91}, "O2": {"Vzz_1e21_V_per_m2": -11.0, "asymmetry": 0.41, "Vzz_axis": "along c", "isotope": "17O", "quadrupole_coupling_size_MHz": 6.83, "highest_NQR_line_MHz": 1.99}, "O3": {"Vzz_1e21_V_per_m2": -11.4, "asymmetry": 0.44, "Vzz_axis": "along b", "isotope": "17O", "quadrupole_coupling_size_MHz": 7.06, "highest_NQR_line_MHz": 2.05}}}, "structure": {"cell": {"a": 6.239, "b": 6.609, "c": 6.627}, "sites": [["Sn", "2a", 0, 0, 0], ["Sn", "4f", 0.2494, 0.5, 0], ["Ge", "2b", 0, 0.5, 0.5], ["O", "4g", 0, 0.3028, 0], ["O", "4h", 0, 0.2028, 0.5], ["O", "8m", 0.2675, 0, 0.1874]], "relaxed_in": "r²SCAN", "starting_structure": "an ordered model of a disordered alloy, made by putting other elements into a structure from the Materials Project or the Crystallography Open Database and relaxing it with the learned potential PET-OMat"}, "ground_state": {"method": "r²SCAN", "program": "dft", "energy_above_hull_meV_per_atom": 35, "magnetic_order": "none"}, "notes_on_the_results": {"notes": ["By Löwdin's projections, O1's p orbital along the axis of Vzz holds 1.88 electrons, and the two across it 1.62 each on average; O2's p orbital along the axis of Vzz holds 1.88 electrons, and the two across it 1.59 each on average; O3's p orbital along the axis of Vzz holds 1.88 electrons, and the two across it 1.60 each on average. These counts move charge from anions to cations, so they compare only between sites with like neighbours, and to about 0.03 electron. In our tests such counts followed large changes of a gradient, but not always those of about 10%.", "Where the asymmetry is near 1, Vzz's sign and axis say little."]}, "run_times": {"this_property": ["r²SCAN single point with electric field gradients (12 atoms, 256 k-points): 9 s on 4 vCPUs (AMD EPYC).", "r²SCAN single point (12 atoms, 256 k-points): 9 s on 4 vCPUs (AMD EPYC).", "Together these used 72 vCPU-seconds."]}}